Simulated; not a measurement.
{"formula": "Na2SiO3", "space_group": "Cmc2_1", "property": "spontaneous polarisation and its reversal", "method": {"name": "r²SCAN, by the Berry phase along a path from a relaxed non-polar structure, at 0 K", "program": "The DFT code, with our own scripts for that structure, the path, the branch and the barrier", "known_error": "No measurement tests this route's polarisation, but those of 22 ferroelectric phases were typically 28% from the measured ones in our tests."}, "notes": ["The polarisation by this route is the change from the reference, a non-polar structure halfway to the reversed crystal, on the one branch that the Berry phase follows over 6 points of a path from there to the crystal, which are interpolated and not relaxed. It is the charge that this route carries, and one that moves other atoms, or turns whole molecules, can give another size or the opposite sign.", "The reference was relaxed with its symmetry held, and is given with its own axes, origin and order of sites.", "The shifts of the crystal's sites run from the reference to the crystal, and are measured from the mean of the O atoms.", "The reference is the top of the path. Another route could be easier.", "The ideal field comes from the path's steepest slope of the energy against the polarisation, with the whole crystal turning over at once. Real crystals switch at far lower fields, by moving the walls between domains, if they don't break down first.", "The remaining notes are on the crystal's structure and ground state.", "The gap in r²SCAN is typically 20 to 30% too narrow, by our tests."], "caution": "Some of these results are doubtful; see the notes after them.", "structure": {"cell": {"a": 10.514, "b": 6.064, "c": 4.795}, "sites": [["Na", "8b", 0.1654, 0.1616, 0], ["Si", "4a", 0, 0.3418, 0.4611], ["O", "4a", 0, 0.4138, 0.1223], ["O", "8b", 0.1299, 0.2116, 0.5179]], "relaxed_in": "r²SCAN", "starting_structure": "a measured one from the Crystallography Open Database"}, "values": {"spontaneous_polarisation_μC_per_cm2": null, "switching_barrier_upper_bound_meV_per_atom": 162, "polar_well_depth_upper_bound_meV_per_atom": 162, "ideal_switching_field_upper_bound_MV_per_cm": 69.1, "polarisation_by_this_route_μC_per_cm2": 47.8, "its_components_along_the_axes_μC_per_cm2": {"c": -47.8}, "quanta_between_branches_μC_per_cm2": {"c": 50.3}, "shifts_along_the_polarisation_Å": {"Na": 0.25, "Si": 0.44, "O1": -0.33, "O2": 0.17}, "reference_band_gap_eV": 4.42, "reference_energy_above_the_crystal_meV_per_atom": 162, "reference_structure": {"space_group": "Cmcm", "cell": {"a": 10.663, "b": 6.218, "c": 4.424}, "sites": [["Na", "8g", 0.1673, 0.1549, 0.25], ["Si", "4c", 0, 0.6561, 0.25], ["O", "4c", 0, 0.3936, 0.25], ["O", "8g", 0.1295, 0.7836, 0.25]]}}, "ground_state": {"method": "r²SCAN", "program": "dft", "energy_above_hull_meV_per_atom": 0, "magnetic_order": "none"}, "notes_on_the_results": {"notes": ["The polarisation is given as this route's and not as the crystal's, since the route breaks covalent bonds of O and Si, and so doesn't show that a field could reverse the crystal.", "The path has a gap at every point that was calculated.", "The search went on to far references, which take a large shear, or a shift of over 1.2 Å for some atom or 0.56 Å as a root mean square, but any that DFT was given couldn't be relaxed, or changed too far as it relaxed."]}, "run_times": {"this_property": ["r²SCAN relaxation, 4 runs (12 atoms): from 9 s (75 k-points, 2 steps) to 97 s (72 k-points, 36 steps) on 4 vCPUs (AMD EPYC), summing to 2.3 min.", "r²SCAN relaxation, 3 runs (12 atoms): from 7 s (60 k-points, 3 steps) to 17 s (64 k-points, 20 steps) on 16 vCPUs (AMD EPYC), summing to 35 s.", "r²SCAN single point, 2 runs (12 atoms): 13 s (252 k-points) and 13 s (240 k-points) on 4 vCPUs (AMD EPYC).", "r²SCAN single point with band energies, 2 runs (12 atoms, 75 k-points): 6 s (bands at 4 k-points) and 10 s (bands at 84 k-points) on 4 vCPUs (AMD EPYC).", "r²SCAN single point with Berry-phase polarisation, 6 runs (12 atoms, 96 k-points): 15 to 18 s each on 4 vCPUs (AMD EPYC), summing to 1.7 min.", "The learned potential PET-OMat, screening of polarisation-switching paths (12 atoms, 2 paths): 20 s on 4 vCPUs (Intel Xeon).", "Together these used 29 vCPU-minutes."]}}